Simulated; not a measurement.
{"formula": "SbTeSe3", "space_group": "P2_1/m", "property": "surface energy and work function", "of": {"face": "(0 0 1)", "terminations": ["Te, with Se at 1.13 Å beneath it as cut", "Se, with Se at 0.36 Å and Sb at 1.76 Å beneath it as cut"]}, "method": {"name": "r²SCAN+rVV10 on a slab", "program": "dft", "known_error": "In our r²SCAN tests, work functions were 0.2 eV too low on average and up to 0.7 (37 faces of 16 crystals), and five elements' mean surface energies within 21% of measurement; compounds' are untested."}, "notes": ["The surface stress is rough: in our test on one face of a metal, it went from 0.8 to 1.9 N/m with the mesh and the thickness.", "Layers, chains or molecules can stay where the learned potential left them, with forces under the limit, so the outer atoms' moves are unsure.", "The cut breaks only long contacts, 7.6 Te–Se (3.09 Å) per nm², for the two new faces together.", "The slab's two sides differ, so its energy and stress are their means, and any pair of numbers is in the order of the terminations.", "The slab is bare and stoichiometric. A learned potential (PET-OMat) chose its cut and starting positions, from which r²SCAN+rVV10 relaxed it, with its middle held. A reconstruction may have been missed, and no other thickness was tried.", "The values leave out spin–orbit coupling."], "caution": "Some of these results are doubtful; see the notes after them.", "values": {"mean_surface_energy_J_per_m2": null, "work_function_eV": [5.04, 5.53], "mean_tensile_surface_stress_averaged_over_directions_N_per_m": 0.5, "outer_atoms_move_out_from_slab_middle_A": [{"Te": 0.32}, {"Se": -0.28}]}, "structure": {"cell": {"a": 6.328, "b": 4.156, "c": 11.437, "beta": 97.55}, "sites": [["Sb", "2e", 0.257, 0.25, 0.0108], ["Te", "2e", 0.3717, 0.25, 0.3581], ["Se", "2e", 0.5635, 0.25, 0.834], ["Se", "2e", 0.7341, 0.25, 0.4579], ["Se", "2e", 0.9243, 0.25, 0.1348]], "relaxed_in": "r²SCAN+rVV10", "starting_structure": "a calculated one from the Alexandria database", "slab": {"atoms": 20, "thickness_A": 22.7, "surface_cell": {"a": 4.16, "b": 6.33, "gamma": 90.0}}}, "ground_state": {"method": "r²SCAN+rVV10", "program": "dft", "energy_above_hull_meV_per_atom": 109, "magnetic_order": "none"}, "notes_on_the_results": {"notes": ["Relaxed in a learned potential, the crystal would itself distort in this face's cell. That may have lowered the surface energy by up to 0.08 J/m², so it isn't given as a value. The slab's free planes may have distorted too, so its other values are less sure.", "Another cut of this face, which the learned potential puts about as low or lower, wasn't calculated to the end or failed a check."]}, "run_times": {"this_property": ["The learned potential PET-OMat, first guess at the structure, which DFT may not use (10 atoms): 9 s on 4 vCPUs (AMD EPYC).", "The learned potential PET-OMat, screening and relaxations of candidate slabs, 3 runs (at most 112 atoms): from 3.4 min (1 face) to 5.7 min (14 faces) on 16 vCPUs, summing to 13 min.", "r²SCAN+rVV10 relaxation in a fixed cell, 4 runs (cell with vacuum): from 64 s (30 atoms, 27 k-points, 9 steps) to 3.4 min (40 atoms, 30 k-points, 11 steps) on 16 vCPUs, summing to 9.1 min.", "r²SCAN+rVV10 single point, 4 runs (cell with vacuum): from 45 s (30 atoms, 65 k-points) to 96 s (40 atoms, 40 k-points) on 16 vCPUs (AMD EPYC), summing to 4.9 min.", "r²SCAN+rVV10 single point, 4 runs: from 34 s (20 atoms, 378 k-points) to 1.7 min (40 atoms, 63 k-points, cell with vacuum) on 16 vCPUs, summing to 3.9 min.", "r²SCAN+rVV10 single point, 2 runs: 81 s (10 atoms, 780 k-points) and 2.7 min (20 atoms, 117 k-points, cell with vacuum) on 4 vCPUs (AMD EPYC).", "r²SCAN+rVV10 relaxation in a fixed cell, 2 runs (cell with vacuum, 8 steps): 66 s (20 atoms, 54 k-points) and 3.0 min (40 atoms, 30 k-points) on 16 vCPUs.", "Together these used 9.5 vCPU-hours.", "These runs were for 6 cuts of its faces together."]}}